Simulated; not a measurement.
{"formula": "Ba3La2(CO3)5F2", "space_group": "C2/m", "property": "band gap under pressure", "method": {"name": "r²SCAN, from cells of slightly less and more volume with the shape and atoms relaxed, at 0 K", "program": "dft", "known_error": "In our tests of r²SCAN on nine mostly stiff crystals without moments, the gap's dE/d ln V was on average 1.0 eV from the measured one and its dE/dP 7 meV per GPa, though a soft crystal's error per GPa can be many times that."}, "notes": ["The remaining notes are on the crystal's structure and ground state.", "The gap in r²SCAN is typically 20 to 30% too narrow, by our tests."], "structure": {"cell": {"a": 21.49, "b": 5.106, "c": 13.275, "beta": 94.81}, "sites": [["Ba", "2a", 0, 0, 0], ["Ba", "2d", 0, 0.5, 0.5], ["Ba", "4i", 0.1862, 0, 0.5954], ["Ba", "4i", 0.3075, 0, 0.8995], ["La", "4i", 0.1001, 0, 0.3155], ["La", "4i", 0.3948, 0, 0.2121], ["C", "4i", 0.0414, 0, 0.6996], ["C", "4i", 0.1503, 0, 0.9612], ["C", "4i", 0.254, 0, 0.2244], ["C", "4i", 0.3391, 0, 0.5969], ["C", "4i", 0.4516, 0, 0.8545], ["O", "4i", 0.0993, 0, 0.7336], ["O", "4i", 0.1943, 0, 0.2194], ["O", "4i", 0.2058, 0, 0.0036], ["O", "4i", 0.3974, 0, 0.6305], ["O", "4i", 0.4905, 0, 0.1131], ["O", "8j", 0.0125, 0.2182, 0.6858], ["O", "8j", 0.0779, 0.2817, 0.1584], ["O", "8j", 0.1211, 0.2178, 0.9426], ["O", "8j", 0.1895, 0.2808, 0.4167], ["O", "8j", 0.2153, 0.2832, 0.7754], ["F", "4i", 0.073, 0, 0.4861], ["F", "4i", 0.3747, 0, 0.388]], "relaxed_in": "r²SCAN", "starting_structure": "a measured one from the Crystallography Open Database"}, "values": {"gap_slope_with_pressure_meV_per_GPa": 53.2, "gap_slope_with_log_volume_eV": -3.81, "least_direct_gap_slope_with_log_volume_eV": -3.96, "hydrostatic_bulk_modulus_GPa": 71.6}, "ground_state": {"method": "r²SCAN", "program": "dft", "energy_above_hull_meV_per_atom": 0, "band_gap_eV": 4.76, "magnetic_order": "none"}, "notes_on_the_results": {"notes": ["With 2% less and more volume (steps of 0.02 in ln V), and the shape and atoms relaxed, the pressure changes by +1.50 and −1.36 GPa, which is a bulk modulus of 71.6 GPa. Each 1% of volume changes a by 0.26%, b by 0.26% and c by 0.49%, and the angles too.", "The r²SCAN gap changes by +73 meV when squeezed and by −80 meV when stretched, so dE/d ln V is −3.81 eV and dE/dP is 53.2 meV per GPa.", "The least direct gap changes by +77 meV when squeezed and by −82 meV when stretched, so its dE/d ln V is −3.96 eV and its dE/dP is 55.3 meV per GPa."]}, "run_times": {"this_property": ["r²SCAN relaxation in a fixed cell, 7 runs (54 atoms, 60 k-points): from 42 s (3 steps) to 92 s (6 steps) on 16 vCPUs (AMD EPYC), summing to 8.3 min.", "r²SCAN single point with band energies, 3 runs (54 atoms, bands at 26 k-points): from 26 s (15 k-points) to 27 s (25 k-points) on 16 vCPUs (AMD EPYC), summing to 80 s.", "Together these used 2.6 vCPU-hours."]}}